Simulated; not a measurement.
{"film": "amorphous SiO₂ of low density", "guest": "Ni", "charge": "0", "method": "Plane-wave PAW DFT in our DFT code, at Γ, in fixed periodic cells with one added atom of the guest. Many starts were proposed by a learned potential, and r²SCAN found every structure here, with a cutoff of 330 eV, coarse grids and a held total spin. Energies are single points at those structures, with a free spin and the program's search for lower electronic states, in r²SCAN, r²SCAN+rVV10 and PBEsol at 570 eV, and in HSE06 and DD-PBE0 at 510 eV. (The cutoffs are smooth, and the program's warnings quote their upper ends, 10% higher.) Another method may prefer another site, spin or path than r²SCAN's. DD-PBE0 is PBE0 with 1/ε∞ of exact exchange, here 0.51. A full shell with a wide gap was tested for a magnetic state only in r²SCAN. There is no spin–orbit coupling, and no thermal or zero-point term. A cell's highest filled and lowest empty Kohn–Sham levels are given where they lie at the guest, shifted for its images, which can put them outside the gap.", "cells": "The film is modelled by 5 periodic cells, with no surface, which were chosen from 12 for a low energy and a wide gap. Each was built from chosen groups, with no dangling bond, by Wooten, Winer and Weaire's bond switching on our own rough springs, at a chosen 1.8 g/cm³, so its chemistry is assumed, and a deposited film has more defects. The learned potential PET-MAD-S 1.6 then relaxed each, with or without a brief anneal, and kept whichever of 60 or more local disturbances lowered it, and r²SCAN+rVV10 relaxed it to zero stress. This record uses 2 of them.", "check_against_measurements": "This film and charge haven't been checked. In the method's main check, which it missed, singly charged ions' barriers in SiO₂ and As₂Se₃ were about a quarter too low. Six looser comparisons were from 56% too low to 31% too high, and four disputed or doubtful measurements were missed by factors of 2 to 9.", "known_errors": "Cells' barriers scatter by a median 21% of their mean. A missed chain leaves a barrier too high, and a missed site too low. Searched twice as hard from another seed, 11 barriers under 2.8 eV moved by a mean of 7% (37% at worst). Higher ones are usually too high: 11 moved by a mean of 12% (39% at worst), mostly downwards. The RPA, at r²SCAN's structures, differed from 113 full shells' barriers by a mean of 4%, and VASP's r²SCAN from 14 barriers by 1%. In cells four times as large, 9 barriers at charge +1 moved by a mean of 1.4%, and 3 other saddles weren't found again. Real films have rarer and deeper traps, and other defects, than a few small cells do.", "film_alone": {"atoms_in_a_cell": {"Si": 36, "O": 72}, "density_g_per_cm3": 1.97, "r²SCAN_permittivity_at_Γ_as_a_median_of_three_cells": {"static": 3.31, "optical": 1.98}, "gap_at_Γ_eV": {"r²SCAN": 6.48, "r²SCAN+rVV10": 6.36, "PBEsol": 5.73, "HSE06": 7.53, "DD-PBE0": 10.99}}, "definitions": "A cell's barrier is the highest top on the lowest chain of hops found that takes the guest from its lowest site to a site at least 10 Å away, and counts from the lowest site. The search, in r²SCAN, pulled the guest from the low sites in many directions, ran elastic bands between some of them, converged the saddles that mattered, and relaxed to both sides of each. The other methods were run only at the first site and r²SCAN's one or two highest tops, so they can miss their own highest. It's that atom's own barrier, with no field and no other defect. The charge is the whole cell's, and the barrier has no correction for its images. The film's strain energy is that of its atoms as they stand, with the guest taken away, over the untouched film. Its lasting change compares the last site with the first, each emptied and relaxed. Two of the film's atoms count as bonded up to 0.33 Å over their covalent radii's sum, unless both are Si, Ge, B or P and they share two or more N, O or C neighbours. A bond is listed as broken or made only if their distance also changes by over 0.5 Å, and a metal's contacts with metals, Si or Ge aren't listed.", "this_charge's_mean_energy_over_the_stablest_at_mid-gap_eV": {"r²SCAN": 0.63, "HSE06": 1.37}, "mean_barrier_eV": {"r²SCAN": 1.37, "r²SCAN+rVV10": 1.36, "PBEsol": 1.24, "HSE06": 1.31, "DD-PBE0": 1.25}, "methods_spread_percent_of_r²SCAN's": 9, "methods_agree_on_the_cells'_order": false, "rates": {"about": "log₁₀ of the rate a second of such a move, from each method's mean barrier, with an assumed prefactor of 10¹³ a second, no field, and the film and the charge unchanged. An error of 0.2 eV is 1.5 powers of ten at 400 °C.", "100 °C": {"r²SCAN": -5.5, "r²SCAN+rVV10": -5.4, "PBEsol": -3.7, "HSE06": -4.7, "DD-PBE0": -3.9, "r²SCAN's_slowest_and_fastest_cells": [-6.1, -5.0]}, "400 °C": {"r²SCAN": 2.7, "r²SCAN+rVV10": 2.8, "PBEsol": 3.7, "HSE06": 3.2, "DD-PBE0": 3.6, "r²SCAN's_slowest_and_fastest_cells": [2.4, 3.0]}}, "by_cell": {"cell 1": {"search": "354 pulls and 12 bands met 159 sites and 66 converged saddles, in 11,318 force calls, of which the last 3,984 gained little or nothing.", "barrier_eV": {"r²SCAN": 1.42, "r²SCAN+rVV10": 1.36, "PBEsol": 1.22, "HSE06": 1.46, "DD-PBE0": 1.46}, "r²SCAN": {"lowest_site": {"film's_bonds_changed": {"broken": {"Si–O": 1}}, "neighbours_Å": "O 1.74, O 1.94, Si 2.14", "guest's_Bader_charge_e": 0.13, "cell's_moment_μB": 0, "highest_filled_level": {"over_the_film's_valence_edge_eV": 3.3, "share_on_the_guest": 0.84}, "lowest_empty_level": {"over_the_film's_valence_edge_eV": 5.34, "share_on_the_guest": 0.51}, "film's_strain_energy_eV": 4.51, "atoms_within_3.6_Å_of_the_guest_xyz": "O -0.32 -0.98 -1.40; O 0.01 1.06 1.62; Si 0.90 1.60 -1.11; Si -1.43 0.56 2.30; O -2.60 0.72 1.20; O 1.53 2.53 0.08; Si 0.74 2.58 1.47; O -0.27 2.55 -1.74; Si -0.50 -2.49 -1.86; O -1.29 -0.98 2.78; O 2.08 1.25 -2.14"}, "highest_top": {"distance_from_the_lowest_site_Å": 7.4, "film's_bonds_changed_since_then": {"made": {"Si–O": 1}}, "neighbours_Å": "O 1.82, Si 2.17, O 2.42, Si 2.64", "guest's_Bader_charge_e": 0.14, "cell's_moment_μB": 0, "highest_filled_level": {"over_the_film's_valence_edge_eV": 3.97, "share_on_the_guest": 0.92}, "lowest_empty_level": {"over_the_film's_valence_edge_eV": 5.82, "share_on_the_guest": 0.44}, "film's_strain_energy_eV": 2.04, "atoms_within_3.6_Å_of_the_guest_xyz": "O 1.72 0.57 0.19; Si 1.06 0.16 1.89; O -0.99 -2.14 0.54; O -2.35 -0.11 1.06; Si -1.44 -1.25 1.83; O -0.20 -0.66 2.69; O 1.25 -2.58 -0.68; Si 2.31 1.91 -0.49; O -1.03 2.94 0.08; O 1.22 1.60 2.62; Si -0.07 -3.32 -0.07; O 2.39 -0.67 2.39; O 1.96 2.01 -2.07"}, "hops": [{"top_eV": 1.22, "neighbours_at_the_top_Å": "O 1.87, O 2.10, Si 2.26, O 2.34, Si 2.60", "next_site_eV": 0.8, "neighbours_there_Å": "O 1.84, O 1.98, Si 2.18", "guest_moves_Å": 3.0, "film's_largest_move_Å": 0.9, "lesser_sites_passed": 3}, {"top_eV": 1.15, "neighbours_at_the_top_Å": "O 1.85, O 2.38", "next_site_eV": 0.53, "neighbours_there_Å": "O 1.91, O 1.96, Si 2.15", "guest_moves_Å": 1.7, "film's_largest_move_Å": 0.5, "lesser_sites_passed": 1}, {"top_eV": 1.36, "neighbours_at_the_top_Å": "O 1.87, O 2.15, Si 2.87", "next_site_eV": 0.47, "neighbours_there_Å": "O 1.80, O 1.91, Si 2.26", "guest_moves_Å": 2.3, "film's_largest_move_Å": 0.6}, {"top_eV": 1.14, "neighbours_at_the_top_Å": "O 1.79, O 2.03", "next_site_eV": 0.65, "neighbours_there_Å": "O 1.80, O 1.96, Si 2.19, O 2.32", "guest_moves_Å": 1.5, "film's_largest_move_Å": 0.6, "lesser_sites_passed": 1}, {"top_eV": 1.23, "neighbours_at_the_top_Å": "O 1.79, O 1.98", "next_site_eV": 0.59, "neighbours_there_Å": "O 1.80, O 1.86", "guest_moves_Å": 1.0, "film's_largest_move_Å": 0.6}, {"top_eV": 1.42, "neighbours_at_the_top_Å": "O 1.82, Si 2.17, O 2.42, Si 2.64", "next_site_eV": 0.13, "neighbours_there_Å": "O 1.76, O 1.94, Si 2.12, O 2.28", "guest_moves_Å": 4.6, "film's_largest_move_Å": 1.2, "lesser_sites_passed": 4}], "film's_bonds_changed_at_the_end": {"broken": {"Si–O": 1}, "made": {"Si–O": 1}}, "lasting_change_in_the_film_eV": 0.0}}, "cell 2": {"search": "255 pulls and 16 bands met 116 sites and 40 converged saddles, in 9,147 force calls, of which the last 3,910 gained little or nothing.", "barrier_eV": {"r²SCAN": 1.33, "r²SCAN+rVV10": 1.35, "PBEsol": 1.27, "HSE06": 1.15, "DD-PBE0": 1.03}, "r²SCAN": {"lowest_site": {"film's_bonds_changed": {"broken": {"Si–O": 1}}, "neighbours_Å": "O 1.75, O 1.92, Si 2.14", "guest's_Bader_charge_e": 0.11, "cell's_moment_μB": 0, "highest_filled_level": {"over_the_film's_valence_edge_eV": 2.95, "share_on_the_guest": 0.83}, "lowest_empty_level": {"over_the_film's_valence_edge_eV": 5.32, "share_on_the_guest": 0.51}, "film's_strain_energy_eV": 4.61, "atoms_within_3.6_Å_of_the_guest_xyz": "O -0.54 0.71 -1.50; O 0.44 -1.16 1.46; Si 2.06 0.59 0.03; Si 1.70 -1.99 0.73; Si 0.04 -0.08 -2.77; O 2.75 -0.91 0.15; O 0.22 -1.70 -2.53; Si -0.68 -1.37 2.65; O -2.10 -1.20 1.92; O 2.49 1.27 1.43; O 1.15 -2.96 -0.42; O 2.66 1.50 -1.16; O 0.60 3.05 1.77"}, "highest_top": {"distance_from_the_lowest_site_Å": 9.1, "film's_bonds_changed_since_then": {"made": {"Si–O": 1}}, "neighbours_Å": "O 1.83, Si 2.16, Si 2.88", "guest's_Bader_charge_e": 0.1, "cell's_moment_μB": 0, "highest_filled_level": {"over_the_film's_valence_edge_eV": 3.62, "share_on_the_guest": 0.95}, "lowest_empty_level": {"over_the_film's_valence_edge_eV": 5.37, "share_on_the_guest": 0.59}, "film's_strain_energy_eV": 1.61, "atoms_within_3.6_Å_of_the_guest_xyz": "O 1.59 -0.15 -0.89; Si 1.82 1.09 0.41; O -0.23 0.15 2.68; O -1.54 1.85 1.29; O 1.13 2.10 1.55; Si -0.24 1.74 2.29; Si 1.85 0.18 -2.47; O 2.96 0.30 1.24; O 0.78 1.29 -2.96; O 2.57 2.19 -0.55"}, "hops": [{"top_eV": 0.64, "neighbours_at_the_top_Å": "O 1.74, Si 2.13, O 2.47", "next_site_eV": 0.03, "neighbours_there_Å": "O 1.77, O 2.01, Si 2.12", "guest_moves_Å": 1.6, "film's_largest_move_Å": 0.5}, {"top_eV": 1.2, "neighbours_at_the_top_Å": "O 1.86, O 2.10, Si 2.13", "next_site_eV": 0.52, "neighbours_there_Å": "O 1.82, O 2.12, Si 2.17, O 2.26", "guest_moves_Å": 2.5, "film's_largest_move_Å": 1.5, "lesser_sites_passed": 1}, {"top_eV": 0.98, "neighbours_at_the_top_Å": "O 1.83, Si 2.19, O 2.41, O 2.47", "next_site_eV": 0.43, "neighbours_there_Å": "O 1.83, O 2.21, Si 2.21, O 2.46", "guest_moves_Å": 3.1, "film's_largest_move_Å": 1.2, "lesser_sites_passed": 1}, {"top_eV": 1.16, "neighbours_at_the_top_Å": "Si 2.06, O 2.15, O 2.17, O 2.45", "next_site_eV": 0.42, "neighbours_there_Å": "O 1.82, O 2.12, Si 2.27", "guest_moves_Å": 1.5, "film's_largest_move_Å": 0.3}, {"top_eV": 1.2, "neighbours_at_the_top_Å": "O 1.85, Si 2.27, O 2.44", "next_site_eV": 0.73, "neighbours_there_Å": "O 1.89, O 1.95, Si 2.15", "guest_moves_Å": 1.8, "film's_largest_move_Å": 1.0}, {"top_eV": 1.33, "neighbours_at_the_top_Å": "O 1.83, Si 2.16, Si 2.88", "next_site_eV": 0.97, "neighbours_there_Å": "O 1.88, O 1.96, Si 2.23", "guest_moves_Å": 1.7, "film's_largest_move_Å": 0.5}], "film's_bonds_changed_at_the_end": {"made": {"Si–O": 1}}, "lasting_change_in_the_film_eV": 0.0}}}, "doubts": ["Some of these results are doubtful; see the notes after them."], "notes_on_the_results": {"doubts": ["At the highest top in cell 1, the state in DD-PBE0 has opposite spins on different atoms, but the structure was found without spin.", "At the highest top in cell 2, the state in DD-PBE0 has opposite spins on different atoms, but the structure was found without spin."]}, "run_times": ["further relaxations at one charge, in r²SCAN at the searches' cutoff, in our DFT code, 2 runs (109 atoms): 96 to 122 s each on one H100.", "a stretch of the search for hops, in r²SCAN at the searches' cutoff, in our DFT code, 2 runs (109 atoms): 1,097 to 1,340 s each on one H100.", "bands that could complete a lower chain, in r²SCAN at the searches' cutoff, in our DFT code, 2 runs (109 atoms): 38 to 50 s each on one H100.", "single points in r²SCAN, with the search for lower states, in our DFT code, 6 runs (108 to 109 atoms): 232 to 1,500 s each on 8 vCPUs (AMD EPYC 9755, Intel Xeon 6975P-C).", "single points in r²SCAN, then r²SCAN+rVV10, then PBEsol, with the search for lower states, in our DFT code, 6 runs (109 atoms): 233 to 404 s each on 8 vCPUs (AMD EPYC 9755, Intel Xeon 6975P-C).", "single points in HSE06, then DD-PBE0, with the search for lower states, in our DFT code, 6 runs (109 atoms): 48 to 66 s each on one H100.", "relaxations of the film with the guest taken out, in r²SCAN at the searches' cutoff, in our DFT code, 2 runs (108 atoms): 136 to 197 s each on 4 vCPUs (AMD EPYC 9755)."]}